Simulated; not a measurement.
{"formula": "Ta2CoRhSn2", "space_group": "Pm", "property": "Mössbauer parameters", "of": {"nucleus": "119Sn"}, "method": {"name": "r²SCAN", "program": "dft", "known_error": "In our tests its isomer shifts missed 27 measured ones by 0.12 mm/s on average, and its splittings were typically a quarter off, and too large for tin(II)."}, "notes": ["The parameters are for atoms at rest. Velocities are for the γ ray of 23.87 keV. The splitting has the sign of eQVzz, for the excited level's tabulated quadrupole moment Q of −132 mb (Stone, IAEA, INDC(NDS)-0833, 2021). A site's number counts its element's sites in the structure's order.", "The isomer shift is against CaSnO₃ or SnO₂, from the density at the nucleus by a straight line that is fitted to the measured shifts of 27 sites. How well it ranks similar crystals hasn't been tested.", "Spin–orbit coupling is left out, which can move the gradients at and beside Ta and Sn. In our tests it moved some heavy elements' by next to nothing, and Bi's in Bi₂Se₃ by over half.", "Where the asymmetry is near 1, the signs and Vzz's axis say little.", "The remaining notes are on the crystal's structure and ground state.", "r²SCAN puts the magnetic metals Cr, Fe and Co too low in energy beside many of their compounds, so one that has been made can seem unstable, most of all where that element is among its competing phases.", "In an intermetallic compound, boride, carbide or silicide of a transition metal, the gap in r²SCAN can be too wide as well as too narrow."], "values": {"sites": {"Sn1": {"isomer_shift_mm_per_s": 1.36, "quadrupole_splitting_mm_per_s": 0.07, "Vzz_1e21_V_per_m2": -0.87, "asymmetry": 0.3, "Vzz_axis": "at 21° to its shortest bond (to Co)"}, "Sn2": {"isomer_shift_mm_per_s": 1.38, "quadrupole_splitting_mm_per_s": -0.12, "Vzz_1e21_V_per_m2": 1.42, "asymmetry": 0.18, "Vzz_axis": "at 53° to its shortest bond (to Co)"}, "Sn3": {"isomer_shift_mm_per_s": 1.39, "quadrupole_splitting_mm_per_s": 0.11, "Vzz_1e21_V_per_m2": -1.17, "asymmetry": 0.78, "Vzz_axis": "along b"}, "Sn4": {"isomer_shift_mm_per_s": 1.39, "quadrupole_splitting_mm_per_s": -0.07, "Vzz_1e21_V_per_m2": 0.73, "asymmetry": 0.82, "Vzz_axis": "at 79° to its shortest bond (to Co)"}, "Sn5": {"isomer_shift_mm_per_s": 1.38, "quadrupole_splitting_mm_per_s": 0.08, "Vzz_1e21_V_per_m2": -0.93, "asymmetry": 0.02, "Vzz_axis": "along a"}, "Sn6": {"isomer_shift_mm_per_s": 1.4, "quadrupole_splitting_mm_per_s": 0.03, "Vzz_1e21_V_per_m2": -0.36, "asymmetry": 0.04, "Vzz_axis": "at 73° to its shortest bond (to Co)"}, "Sn7": {"isomer_shift_mm_per_s": 1.37, "quadrupole_splitting_mm_per_s": 0.12, "Vzz_1e21_V_per_m2": -1.42, "asymmetry": 0.35, "Vzz_axis": "along c"}, "Sn8": {"isomer_shift_mm_per_s": 1.38, "quadrupole_splitting_mm_per_s": 0.09, "Vzz_1e21_V_per_m2": -1.13, "asymmetry": 0.01, "Vzz_axis": "at 87° to its shortest bond (to Co)"}}, "mean_isomer_shift_mm_per_s": 1.38}, "structure": {"cell": {"a": 7.407, "b": 4.268, "c": 14.169, "beta": 99.88}, "sites": [["Ta", "1a", 0, 0, 0], ["Ta", "1a", 0.2425, 0, 0.7491], ["Ta", "1a", 0.4902, 0, 0.4899], ["Ta", "1a", 0.7513, 0, 0.2491], ["Ta", "1b", 0.2383, 0.5, 0.2479], ["Ta", "1b", 0.4856, 0.5, 0.9959], ["Ta", "1b", 0.7419, 0.5, 0.7458], ["Ta", "1b", 0.9914, 0.5, 0.4894], ["Co", "1a", 0.0569, 0, 0.186], ["Co", "1a", 0.3029, 0, 0.9352], ["Co", "1a", 0.8063, 0, 0.4297], ["Co", "1b", 0.3028, 0.5, 0.4293], ["Rh", "1a", 0.5539, 0, 0.6821], ["Rh", "1b", 0.0544, 0.5, 0.683], ["Rh", "1b", 0.5564, 0.5, 0.1849], ["Rh", "1b", 0.8062, 0.5, 0.9353], ["Sn", "1a", 0.1195, 0, 0.3706], ["Sn", "1a", 0.3615, 0, 0.121], ["Sn", "1a", 0.6101, 0, 0.8736], ["Sn", "1a", 0.8652, 0, 0.6127], ["Sn", "1b", 0.1241, 0.5, 0.874], ["Sn", "1b", 0.3636, 0.5, 0.6129], ["Sn", "1b", 0.6185, 0.5, 0.3742], ["Sn", "1b", 0.8763, 0.5, 0.125]], "relaxed_in": "r²SCAN", "starting_structure": "a calculated one from the Open Quantum Materials Database"}, "ground_state": {"method": "r²SCAN", "program": "dft", "energy_above_hull_meV_per_atom": 14, "magnetic_order": "none"}, "notes_on_the_results": {"notes": ["By Löwdin's projections, Sn2's valence shell holds 1.32 s and 3.12 p electrons, of which the p orbital along the axis of Vzz holds 1.04 electrons, and the two across it 1.04 each on average; Sn3's valence shell holds 1.32 s and 3.10 p electrons, of which the p orbital along the axis of Vzz holds 1.04 electrons, and the two across it 1.03 each on average; Sn7's valence shell holds 1.32 s and 3.15 p electrons, of which the p orbital along the axis of Vzz holds 1.05 electrons, and the two across it 1.05 each on average. These counts move charge from anions to cations, so they compare only between sites with like neighbours, and to about 0.03 electron. In our tests an imbalance of under 0.2 electron followed the gradient poorly. In a few test crystals an s electron was worth about +3.6 mm/s of shift, and a p electron −0.4."]}, "run_times": {"this_property": ["r²SCAN single point with electric field gradients (24 atoms, 100 k-points): 54 s on 16 vCPUs (AMD EPYC).", "r²SCAN single point (24 atoms, 100 k-points): 72 s on 16 vCPUs (AMD EPYC).", "Together these used 34 vCPU-minutes."]}}